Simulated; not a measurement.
{"formula": "Pt4GaAl3", "space_group": "R3", "property": "electric field gradients and quadrupole couplings", "method": {"name": "r²SCAN", "program": "dft", "known_error": "These runs use's own PAW data, which differ from the ground state's."}, "notes": ["The gradients are for atoms at rest. Vzz is the tensor's principal value of largest size. A coupling is the size of eQVzz/h, for the isotope's tabulated quadrupole moment Q (Stone, IAEA, INDC(NDS)-0833, 2021). A site's number counts its element's sites in the structure's order.", "Spin–orbit coupling is left out, which can move the gradients at and beside Pt. In our tests it moved some heavy elements' by next to nothing, and Bi's in Bi₂Se₃ by over half."], "caution": "Some of these results are doubtful; see the notes after them.", "values": {"sites": {"Pt1": {"Vzz_1e21_V_per_m2": 2.35, "asymmetry": 0.0, "Vzz_axis": "along c (towards a neighbouring Ga)"}, "Pt2": {"Vzz_1e21_V_per_m2": 1.4, "asymmetry": 0.28, "Vzz_axis": "at 70° to its shortest bond (to Al)"}, "Ga": {"Vzz_1e21_V_per_m2": -3.12, "asymmetry": 0.0, "isotope": "69Ga", "quadrupole_coupling_size_MHz": 12.9, "highest_NQR_line_MHz": 6.46}, "Al": {"Vzz_1e21_V_per_m2": -1.36, "asymmetry": 0.15, "isotope": "27Al", "quadrupole_coupling_size_MHz": 4.81, "highest_NQR_line_MHz": 1.44}}}, "structure": {"cell": {"a": 6.91, "c": 8.473}, "sites": [["Pt", "3a", 0, 0, 0], ["Pt", "9b", 0.0374, 0.7689, 0.4599], ["Ga", "3a", 0, 0, 0.6889], ["Al", "9b", 0.1054, 0.3972, 0.8968]], "relaxed_in": "r²SCAN", "starting_structure": "a calculated one from the Open Quantum Materials Database"}, "ground_state": {"method": "r²SCAN", "program": "dft", "energy_above_hull_meV_per_atom": 10, "magnetic_order": "none"}, "notes_on_the_results": {"notes": ["By Löwdin's projections in the DFT code, Pt1's d orbitals hold 9.05 electrons, and dxy + dx²−y² − (dxz + dyz)/2 − dz² is +0.02, with z along the axis of Vzz; Pt2's d orbitals hold 9.05 electrons, and dxy + dx²−y² − (dxz + dyz)/2 − dz² is +0.02, with z along the axis of Vzz. These counts move charge from anions to cations, so they compare only between sites with like neighbours, and to about 0.03 electron. A positive imbalance makes Vzz more positive, but uneven p orbitals, which aren't counted, often outweigh it.", "The gradient at Pt1 and Pt2 is what is left of large parts that cancel.", "At Ga and Al, a coarser mesh of k-points may change the gradient by up to a quarter, or by 0.04 × 10²¹ V/m² where it is small.", "We haven't compared a gradient at Pt1 and Pt2 with measurement, so the known error doesn't cover it."]}, "run_times": {"this_property": ["r²SCAN single point with electric field gradients (8 atoms, 3,456 k-points): 95 s on 4 vCPUs (Intel Xeon).", "r²SCAN single point with electric field gradients on a coarser k-mesh as a check (8 atoms, 1,458 k-points): 58 s on 4 vCPUs (Intel Xeon).", "r²SCAN single point (8 atoms, 686 k-points): 33 s on 4 vCPUs (AMD EPYC).", "Together these used 12 vCPU-minutes."]}}